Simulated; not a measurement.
{"formula": "Pt2Bi", "space_group": "C2/m", "property": "orbital make-up of the electronic states", "method": {"name": "r²SCAN, with Löwdin's projections of the states", "program": "our DFT code", "known_error": "In our tests on 61 crystals, our DFT code and VASP agreed within 0.05 eV on a centre and 1 point on a share nine times in ten, but another choice of orbitals often changes a share by 10 to 60% of itself, and typically moves a centre by 0.1 eV, or by 0.3 for an early metal's d and 0.7 for a metal's p."}, "notes": ["Our DFT code projects the states on free atoms' orbitals, made orthogonal by Löwdin's method, and our own script averages over energy, so counts and shares are approximate.", "A shell's centre is the mean energy of the middle 80% of its filled states, over all its element's atoms, and its marks are the means around their 10% and 90% points. Its count includes its share of the bonds, so a formally empty shell has one too.", "Energies are from the Fermi level, and states are counted down to −12 eV, or −17 for Bi 6s and Bi 6p. A shell may have gaps between its marks, so its centre is a mean and needn't be a level. Weight in a distant band can pull a mark far out, and the centre too.", "Densities of states are of both spins, and are converged to about 5%, except beside narrow peaks and in dips. Those at the Fermi level are averaged over about 0.1 eV, so beside a steep edge they take in its tail.", "The rest of the states lies in shells that aren't named, such as most elements' outer s, or in no orbital, as between the atoms. Most metals' empty p shells aren't projected on, so their neighbours' counts and shares take in part of that weight.", "These states are calculated without spin–orbit coupling, which would split Bi 6p and Pt 5d."], "values": {"filled_shells": {"Pt 5d": {"electrons_per_atom": 9.0, "centre_eV": -3.17, "lower_mark_eV": -5.5, "upper_mark_eV": -1.1}, "Bi 6s": {"electrons_per_atom": 1.9, "centre_eV": -11.12, "lower_mark_eV": -12.5, "upper_mark_eV": -4.0}, "Bi 6p": {"electrons_per_atom": 3.0, "centre_eV": -3.84, "lower_mark_eV": -6.5, "upper_mark_eV": -0.9}}, "states_at_the_fermi_level_per_eV_per_atom": 0.52, "mean_states_per_eV_per_atom_in_ranges_from_the_fermi_level": {"−1.5 to 0 eV": 0.86, "−0.3 to 0 eV": 0.63, "0 to 0.3 eV": 0.5, "0 to 1.5 eV": 0.45}, "shares_at_the_fermi_level_percent": {"Pt 5d": 62, "Bi 6p": 23, "Bi 6s": 3, "the rest": 12}, "states_at_the_fermi_level_per_eV_per_atom_of_its_element": {"Pt 5d": 0.48, "Bi 6s": 0.04, "Bi 6p": 0.36}}, "structure": {"cell": {"a": 8.314, "b": 4.164, "c": 7.547, "beta": 105.67}, "sites": [["Pt", "4i", 0.0838, 0, 0.1941], ["Pt", "4i", 0.3645, 0, 0.0639], ["Bi", "4i", 0.1972, 0, 0.6718]], "relaxed_in": "r²SCAN", "starting_structure": "a calculated one from the Alexandria database"}, "ground_state": {"method": "r²SCAN", "program": "our DFT code", "energy_above_hull_meV_per_atom": 60, "magnetic_order": "none"}, "notes_on_the_results": {"notes": ["Within 1.5 eV of the Fermi level the density of states, per eV and atom and averaged over about 0.1 eV, is highest (1.61) at the lower end of that range. Within 1.5 eV of the Fermi level it is lowest (0.40) at +0.95 eV."]}, "run_times": {"this_property": ["Our DFT code, r²SCAN single point with density of states (6 atoms, 500 k-points, 2,916-point k-mesh for the density of states): 31 s on 16 vCPUs (AMD EPYC)."]}}